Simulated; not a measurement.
{"material": "amorphous SiO₂/largely crystalline HfO₂ with an oxide layer of 75% Po and 25% Dy", "family": "dipole layers between amorphous silica and largely crystalline hafnia", "design": {"dopant": "Dy", "codopant": "Po", "share": 75}, "added_cations_1e14_per_cm2": {"Dy": 1.81, "Po": 5.44}, "method": "Learned potentials made this structure. NEP89 quenched the two films, and PET-MAD relaxed them, and then, with every mass set to 25 u, melted the middle of the stack at 5000 K, held it at 3200 K for 4.5 ps, cooled it to 1400 K in 9 ps and then to 100 K, and relaxed it. r²SCAN in our DFT code at 500 eV (PAW, Γ point, dipole correction) then relaxed it for up to 12 steps, towards 0.12 eV/Å. Atoms tagged 0 stayed where the potentials put them, and those tagged 2 moved as one body. The undoped stacks' and crystalline oxides' values were calculated beforehand in our DFT code, with the same PAW files. A threshold shift is the vacuum step of a blank, which is the same stack with a layer of HfO₂, less this stack's. The learned potential is poor for open 4f shells, so it melted Y in place of Dy, and only the DFT relaxation tells the two apart. There Dy is trivalent, with its 4f electrons held in the core, so their levels are left out of the gap.", "check_against_measurements": "This method missed its check: for six elements, differences between mean shifts were 0.32 V off, where 0.25 was allowed and predicting no change gives 0.44. That supports a large change's direction, and not its size. The other quantities are unchecked. Measured with Dy alone, in other stacks: about −0.25 V from a 1 nm cap, of which an unknown share reached the interface (Van Elshocht et al., Journal of Vacuum Science and Technology B 27, 209, 2009). No measured shift was compared for Po.", "limits": "There is no silicon channel, gate metal or fixed charge, and the layer was put at the interface by hand. The potentials have no explicit long-range electrostatics. PET-MAD's energies favour large dipoles more than r²SCAN's do, so it probably exaggerates differences between layers. The slab's free faces can set its gap. The melt's height is fixed by an assumed volume for each oxide, which the added thickness mostly repeats.", "note": "This is one small glass. Its step scatters from glass to glass by 0.6 to 1.2 V, depending on the layer, so only the mean of many is a prediction. A state's shares are as our DFT code divides it among the atoms, and another division would give other shares.", "caution": "Some of these results are doubtful; see the notes after them.", "zero_of_the_shifts": "The blank only adds HfO₂ to HfO₂, which should shift nothing, yet its vacuum step lies 0.26 ± 0.05 V from that of the stack with no layer, for an unknown cause. So the zero of these shifts is unsure by about that much, and those from the blank were mostly more negative than the measured ones.", "threshold_shift_of_all_cells_V": {"mean": -0.756, "standard_error": 0.068, "cells": 127, "mean_from_the_stack_with_no_layer": -0.495}, "r2SCAN": {"vacuum_step_hafnia_less_silica_eV": 0.377, "slab_gap_eV": 2.534, "highest_filled_state_shares": {"O": 0.95, "Si": 0.0, "Hf": 0.04, "Po": 0.0, "Dy": 0.0}, "lowest_empty_state_shares": {"O": 0.49, "Si": 0.04, "Hf": 0.01, "Po": 0.46, "Dy": 0.0}, "threshold_shift_V": -1.667, "largest_force_left_eV_per_angstrom": 0.489, "dopants": {"Dy": {"effective_coordination_number": 5.63, "oxygen_bond_angstrom": 2.264, "share_of_its_oxygens_on_Si": 0.18, "share_of_its_oxygens_on_Hf": 0.55}, "Po": {"effective_coordination_number": 3.42, "oxygen_bond_angstrom": 2.064, "share_of_its_oxygens_on_Si": 0.39, "share_of_its_oxygens_on_Hf": 0.28}}, "Si_O_Si_bridges": 41, "oxygens_on_one_Si": 14, "O_O_bonds": 0}, "structure_from_the_learned_potentials": {"cell_angstrom": [10.5, 10.5, 29.0], "elements": "O O O Si O Si Si Si Si O O O Si O O Si O O Si O Si O O Si O Si O Si O Si O O O O O Si O O Si O Si O O O O O O Si O O O O O O O Si O Si Si Si Si O Si O O O O O Si O O O O Hf O Hf Hf O O O O O O O O O Hf Hf O O O Hf O Hf O O O O Hf O Hf O O O Hf O Hf Hf O O O O Hf Hf Hf O Hf Hf O Hf O O O Hf Hf Hf O O O Hf O Hf O O O O O O O O Hf O O O Po O Dy Dy O O O Po O O O Po O Po O O O Po O O Po O O", "tags": "10100111100101111100001100001000111111010101001000010001111010110101010022122122122221112121112222212211211121221221111211112212122111212111122211111111111111111111111", "positions_angstrom": [[2.678, 5.181, 10.1], [8.64, 5.703, 7.298], [2.193, 9.781, 8.811], [5.654, 4.928, 6.489], [6.681, 10.021, 8.598], [6.066, 1.031, 8.957], [3.123, 2.534, 12.875], [0.614, 7.016, 11.374], [1.561, 4.759, 9.014], [6.353, 4.644, 7.935], [8.553, 8.902, 7.18], [1.76, 2.421, 11.948], [1.719, 0.686, 8.279], [6.976, 8.478, 20.292], [1.224, 0.652, 16.074], [9.53, 9.605, 11.359], [6.968, 1.988, 9.972], [0.09, 0.308, 11.591], [2.967, 1.622, 5.71], [2.766, 3.223, 5.399], [8.082, 9.222, 8.678], [2.188, 3.916, 7.768], [7.471, 7.813, 9.393], [1.421, 1.082, 11.123], [8.873, 7.211, 5.151], [7.969, 4.474, 8.145], [9.904, 9.843, 5.139], [2.728, 4.519, 6.353], [9.774, 5.017, 19.279], [0.227, 0.651, 5.68], [0.451, 7.987, 6.521], [4.494, 1.259, 5.217], [9.334, 0.634, 14.224], [9.191, 9.698, 9.745], [8.29, 4.689, 9.662], [2.552, 8.291, 9.171], [1.37, 1.533, 9.577], [10.165, 8.221, 11.895], [8.563, 2.838, 5.757], [6.794, 4.003, 12.028], [8.208, 5.837, 5.728], [9.113, 3.046, 11.345], [2.876, 1.287, 7.304], [4.384, 1.804, 12.118], [8.455, 3.114, 7.371], [5.592, 3.574, 5.623], [1.738, 6.539, 12.392], [9.53, 8.482, 5.967], [0.432, 0.506, 7.296], [6.58, 5.996, 5.68], [1.726, 0.815, 5.018], [1.366, 7.729, 10.104], [4.114, 5.325, 6.614], [0.811, 6.047, 8.307], [7.326, 1.817, 5.342], [7.968, 0.365, 13.472], [2.666, 0.026, 11.393], [7.488, 2.684, 11.449], [4.268, 0.394, 11.334], [1.43, 6.865, 7.055], [4.718, 3.585, 16.624], [1.761, 5.754, 5.904], [9.628, 4.354, 10.545], [0.343, 3.891, 9.607], [8.563, 4.352, 5.072], [10.084, 5.76, 11.193], [5.712, 1.647, 7.456], [3.984, 8.196, 9.926], [5.797, 2.002, 5.885], [8.208, 9.743, 12.282], [2.737, 7.598, 7.685], [9.898, 2.016, 5.376], [8.274, 3.076, 22.168], [9.748, 10.075, 23.553], [4.101, 7.096, 13.317], [9.75, 3.075, 23.553], [1.911, 8.325, 22.45], [7.712, 1.256, 16.6], [0.544, 4.823, 23.921], [3.024, 6.575, 22.165], [4.251, 9.76, 14.956], [5.745, 6.577, 21.972], [8.603, 1.326, 23.982], [3.352, 4.825, 23.98], [8.272, 6.578, 22.169], [2.758, 1.691, 14.199], [5.464, 3.331, 19.838], [3.5, 5.736, 11.911], [0.543, 8.326, 23.924], [1.594, 2.822, 18.229], [5.744, 10.075, 21.972], [0.283, 10.119, 19.834], [4.249, 10.351, 17.917], [0.53, 6.46, 19.86], [0.497, 3.074, 21.965], [5.792, 1.325, 23.928], [3.026, 3.075, 22.165], [8.603, 8.327, 23.982], [4.498, 3.074, 23.555], [3.564, 7.601, 16.719], [7.161, 1.326, 22.457], [3.35, 1.326, 23.978], [9.474, 2.808, 17.929], [4.516, 8.266, 19.654], [7.163, 4.826, 22.455], [7.346, 1.599, 12.64], [5.51, 10.158, 19.831], [8.164, 1.381, 18.716], [0.495, 10.074, 21.966], [8.43, 8.346, 16.468], [0.495, 6.576, 21.966], [8.604, 4.828, 23.981], [8.154, 8.492, 18.492], [7.159, 8.327, 22.458], [1.913, 4.824, 22.45], [1.71, 1.287, 20.341], [2.96, 8.519, 18.462], [5.927, 0.478, 16.314], [3.488, 4.486, 16.084], [4.495, 10.075, 23.556], [1.749, 8.323, 20.282], [6.952, 1.119, 20.35], [1.58, 4.788, 20.39], [5.854, 6.519, 19.856], [1.912, 1.326, 22.449], [9.748, 6.576, 23.553], [9.746, 8.1, 19.66], [5.792, 4.824, 23.926], [4.571, 5.099, 19.502], [4.496, 6.574, 23.556], [5.747, 3.074, 21.971], [2.899, 1.404, 18.663], [6.778, 10.348, 14.5], [9.946, 5.889, 16.364], [3.35, 8.325, 23.978], [6.742, 10.101, 18.189], [0.543, 1.326, 23.921], [1.741, 10.128, 18.429], [5.094, 2.177, 15.807], [8.55, 3.689, 15.231], [0.322, 3.189, 19.66], [3.023, 10.076, 22.166], [8.272, 10.076, 22.169], [5.791, 8.325, 23.931], [6.873, 4.364, 14.32], [4.394, 1.406, 20.074], [8.194, 4.69, 17.626], [9.73, 1.886, 15.909], [9.364, 10.206, 18.361], [7.493, 6.274, 14.376], [1.685, 6.798, 18.184], [5.558, 7.019, 9.232], [5.354, 6.107, 10.94], [1.067, 8.048, 15.396], [4.332, 2.901, 18.064], [2.151, 6.246, 16.227], [5.126, 9.701, 12.016], [9.45, 7.339, 15.096], [6.952, 3.053, 18.585], [6.914, 4.852, 20.432], [9.713, 1.453, 20.098], [2.086, 10.216, 14.61], [7.212, 6.655, 18.352], [3.499, 4.096, 12.979], [5.427, 8.549, 13.693], [4.719, 0.666, 9.792], [6.095, 4.49, 16.489]]}, "structure_after_r2SCAN": {"cell_angstrom": [10.5, 10.5, 29.0], "elements": "O O O Si O Si Si Si Si O O O Si O O Si O O Si O Si O O Si O Si O Si O Si O O O O O Si O O Si O Si O O O O O O Si O O O O O O O Si O Si Si Si Si O Si O O O O O Si O O O O Hf O Hf Hf O O O O O O O O O Hf Hf O O O Hf O Hf O O O O Hf O Hf O O O Hf O Hf Hf O O O O Hf Hf Hf O Hf Hf O Hf O O O Hf Hf Hf O O O Hf O Hf O O O O O O O O Hf O O O Po O Dy Dy O O O Po O O O Po O Po O O O Po O O Po O O", "tags": "10100111100101111100001100001000111111010101001000010001111010110101010022122122122221112121112222212211211121221221111211112212122111212111122211111111111111111111111", "positions_angstrom": [[2.795, 5.235, 10.086], [8.64, 5.703, 7.298], [2.081, 9.761, 8.847], [5.654, 4.928, 6.489], [6.681, 10.021, 8.598], [6.099, 1.047, 8.961], [3.084, 2.661, 12.968], [0.659, 7.073, 11.378], [1.634, 4.795, 9.036], [6.353, 4.644, 7.935], [8.553, 8.902, 7.18], [1.816, 2.53, 11.893], [1.719, 0.686, 8.279], [7.585, 8.961, 19.949], [0.911, 0.787, 15.948], [9.588, 9.727, 11.292], [7.091, 2.056, 9.812], [0.119, 0.452, 11.465], [2.967, 1.622, 5.71], [2.766, 3.223, 5.399], [8.082, 9.222, 8.678], [2.188, 3.916, 7.768], [7.472, 7.829, 9.425], [1.488, 1.197, 11.067], [8.873, 7.211, 5.151], [7.969, 4.474, 8.145], [9.904, 9.843, 5.139], [2.728, 4.519, 6.353], [10.413, 5.498, 19.042], [0.227, 0.651, 5.68], [0.451, 7.987, 6.521], [4.494, 1.259, 5.217], [9.425, 0.96, 13.968], [9.224, 9.723, 9.688], [8.347, 4.763, 9.63], [2.671, 8.328, 9.144], [1.444, 1.63, 9.517], [10.308, 8.371, 11.789], [8.563, 2.838, 5.757], [6.682, 4.078, 11.746], [8.208, 5.837, 5.728], [9.108, 3.162, 11.355], [2.876, 1.287, 7.304], [4.325, 1.812, 12.328], [8.455, 3.114, 7.371], [5.592, 3.574, 5.623], [1.618, 6.503, 12.512], [9.53, 8.482, 5.967], [0.432, 0.506, 7.296], [6.58, 5.996, 5.68], [1.726, 0.815, 5.018], [1.683, 7.64, 10.222], [4.114, 5.325, 6.614], [0.811, 6.047, 8.307], [7.326, 1.817, 5.342], [8.028, 0.533, 13.35], [2.689, 0.112, 11.345], [7.476, 2.771, 11.317], [4.303, 0.445, 11.457], [1.43, 6.865, 7.055], [5.26, 4.076, 16.285], [1.761, 5.754, 5.904], [9.658, 4.445, 10.555], [0.433, 3.967, 9.712], [8.563, 4.352, 5.072], [10.057, 5.901, 11.137], [5.712, 1.647, 7.456], [4.217, 8.423, 9.642], [5.797, 2.002, 5.885], [8.302, 9.819, 12.254], [2.737, 7.598, 7.685], [9.898, 2.016, 5.376], [8.934, 3.565, 21.805], [10.408, 10.564, 23.189], [3.903, 7.157, 13.572], [10.41, 3.564, 23.189], [2.57, 8.814, 22.086], [8.193, 1.858, 16.282], [1.204, 5.312, 23.557], [3.684, 7.064, 21.802], [3.804, 10.238, 14.606], [6.404, 7.066, 21.608], [9.262, 1.815, 23.618], [4.011, 5.314, 23.616], [8.932, 7.067, 21.806], [2.47, 2.099, 14.322], [6.016, 3.818, 19.535], [3.432, 5.856, 12.013], [1.203, 8.815, 23.56], [2.209, 3.281, 17.843], [6.403, 10.564, 21.608], [0.906, 10.603, 19.48], [4.85, 10.868, 17.481], [1.223, 6.94, 19.504], [1.157, 3.563, 21.601], [6.452, 1.814, 23.565], [3.686, 3.564, 21.801], [9.263, 8.816, 23.618], [5.157, 3.563, 23.192], [4.197, 8.07, 16.179], [7.821, 1.815, 22.093], [4.01, 1.815, 23.615], [10.018, 3.338, 17.538], [5.122, 8.772, 19.212], [7.822, 5.315, 22.092], [7.272, 1.634, 12.438], [6.153, 10.657, 19.537], [8.809, 1.865, 18.38], [1.154, 10.563, 21.602], [8.878, 8.817, 16.114], [1.155, 7.065, 21.603], [9.264, 5.317, 23.617], [8.732, 8.978, 18.17], [7.819, 8.816, 22.095], [2.573, 5.312, 22.086], [2.346, 1.757, 19.967], [3.548, 8.991, 18.054], [6.417, 1.096, 16.137], [4.088, 5.064, 15.788], [5.154, 10.564, 23.192], [2.41, 8.805, 19.871], [7.613, 1.567, 20.015], [2.258, 5.266, 20.005], [6.394, 7.034, 19.526], [2.572, 1.815, 22.086], [10.408, 7.065, 23.189], [10.381, 8.515, 19.249], [6.452, 5.314, 23.562], [5.14, 5.581, 19.18], [5.155, 7.063, 23.192], [6.407, 3.563, 21.608], [3.494, 1.876, 18.31], [6.874, 10.566, 14.46], [10.08, 6.166, 16.119], [4.01, 8.814, 23.614], [7.34, 10.61, 17.869], [1.203, 1.815, 23.557], [2.364, 10.603, 18.03], [5.551, 2.736, 15.35], [8.88, 4.074, 14.266], [0.973, 3.678, 19.302], [3.682, 10.564, 21.802], [8.932, 10.565, 21.805], [6.451, 8.814, 23.567], [7.106, 4.858, 13.965], [5.015, 1.874, 19.716], [8.659, 5.217, 17.71], [10.056, 2.523, 15.404], [9.916, 10.656, 18.113], [7.757, 6.79, 14.046], [2.361, 7.269, 17.751], [5.624, 6.988, 9.455], [5.286, 6.523, 11.296], [1.422, 8.459, 15.151], [4.928, 3.356, 17.704], [2.71, 6.698, 15.744], [5.048, 9.676, 12.127], [9.633, 7.56, 14.821], [7.47, 3.452, 18.294], [7.556, 5.359, 19.989], [10.369, 1.961, 19.728], [1.684, 10.484, 14.396], [7.679, 7.202, 17.995], [3.531, 4.216, 12.972], [5.084, 8.804, 14.046], [4.826, 0.773, 9.932], [6.685, 4.914, 16.159]]}, "notes_on_the_results": {"known_limit": "Where our DFT code holds a lanthanide's 4f shell in the core, it uses pslibrary's PAW files with an added f projector. That projector was set by agreement with VASP, so a repeat in VASP isn't wholly independent. "}, "run_times": ["melt and quench of 2 cells with the learned potential PET-MAD, 64 runs (167 atoms): 2,096 to 4,806 s each on 4 vCPUs (AMD EPYC, Intel Xeon).", "r²SCAN relaxation in our DFT code, 128 runs (167 atoms): 538 to 2,374 s each on 16 vCPUs (AMD EPYC, Intel Xeon).", "HSE06 single point in our DFT code, 4 runs (167 atoms): 766 to 1,958 s each on 16 vCPUs (AMD EPYC, Intel Xeon)."]}